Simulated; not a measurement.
{"formula": "Ca2Ge", "space_group": "Pnma", "property": "the band gap as a Kohn–Sham gap plus an explicit derivative discontinuity", "method": {"name": "the GLLB-SC potential, starting from the crystal as relaxed in r²SCAN", "program": "GPAW 26.7.0", "run_in": "GLLB-SC", "in_general": "Kuisma and colleagues' potential (2010) models exact exchange, and jumps when an electron is added. It runs self-consistently on the ground state's structure, in any antiferromagnetic order, without spin–orbit coupling. Against measured gaps (Tran and Blaha's list, 2017), at measured cells, ours err by 0.35 eV without bias for 29 common s–p semiconductors. They average 0.8 eV too high for 19 wide-gap insulators, and 0.9 too low for four copper(I) compounds. GPAW gives the levels and the discontinuity, and our own scripts find the band edges. Any check in JDFTx uses pseudopotentials from an atomic solver of our own, since it can't read GPAW's files.", "caveats": ["This is the usual orthorhombic Ca₂Ge. A hexagonal structure has also been reported, whose bonds are implausible."]}, "values": {"band_gap_in_GLLB-SC_in_eV": 1.03, "excess_of_the_least_direct_gap_over_the_band_gap_in_GLLB-SC_in_eV": 0}, "structure": {"cell": {"a": 7.654, "b": 4.832, "c": 9.015}, "sites": [["Ca", "4c", 0.0188, 0.25, 0.1768], ["Ca", "4c", 0.1531, 0.25, 0.5757], ["Ge", "4c", 0.2536, 0.25, 0.8966]], "relaxed_in": "r²SCAN", "starting_structure": "a calculated one from the Materials Project"}, "notes_on_the_results": {"notes": ["Band gap in GLLB-SC, by GPAW, on the structure that r²SCAN gave: 1.03 eV, direct, at Γ.", "The Kohn–Sham levels lie 0.67 eV apart, and the derivative discontinuity raises the empty ones by 0.37 eV.", "Band gap in r²SCAN itself, by our DFT code in the ground state: 0.60 eV, direct, at Γ."]}, "run_times": {"this_calculation": ["GPAW, GLLB-SC ground state and band-edge search (12 atoms, 60 k-points): 12 min on 16 vCPUs (AMD EPYC)."]}}